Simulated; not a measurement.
{"formula": "LiInTe2", "space_group": "I-42d", "property": "the gap and the moments in a hybrid functional", "method": {"name": "a hybrid functional, starting from the crystal as relaxed in r²SCAN+rVV10", "program": "dft", "settings": {"hybrid": "PBE0"}, "run_in": "PBE0", "as_run": ["The DFT code calculated the crystal as relaxed in r²SCAN+rVV10, with no atom moved, in PBE0, which has 25% exact exchange at every range, with the rest of exchange and correlation from PBE."], "in_general": "Bands and any moments are made self-consistent in the hybrid from the ground state's magnetic order, with atoms held and without spin–orbit coupling. The less a crystal screens, the more exact exchange it needs. In our tests against 125 nonmagnetic solids' measured gaps, HSE06 was mostly nearer where PBE0 gave under 5 eV, which averaged 0.5 too wide. PBE0 was nearer above. Beyond 6.5 eV both fell short. The DFT code gives the levels and the moments, and our own scripts find the band edges among them.", "caveats": ["Spin–orbit coupling, which is left out, may narrow this gap. In our tests on 257 tellurides, pooled over methods from PBE and r²SCAN to hybrids and G₀W₀, it took 0.2 eV off the gap in the median, and up to 0.6."]}, "notes": ["The DFT code calculated the crystal as relaxed in r²SCAN+rVV10, with no atom moved, in PBE0, which has 25% exact exchange at every range, with the rest of exchange and correlation from PBE."], "structure": {"cell": {"a": 6.441, "c": 12.598}, "sites": [["Li", "4a", 0, 0, 0], ["In", "4b", 0, 0, 0.5], ["Te", "8d", 0.2422, 0.25, 0.125]], "relaxed_in": "r²SCAN+rVV10", "starting_structure": "a calculated one from the Materials Project"}, "values": {"band_gap_by_PBE0_in_eV": 2.95}, "notes_on_the_results": {"notes": ["Band gap (PBE0): 2.95 eV, direct, at Γ. Spin–orbit coupling, which is left out, may narrow this gap. In our tests on 257 tellurides, pooled over methods from PBE and r²SCAN to hybrids and G₀W₀, it took 0.2 eV off the gap in the median, and up to 0.6. r²SCAN+rVV10's own gap is 1.93 eV, and direct."]}, "run_times": {"this_calculation": ["PBE0 single point with band energies (8 atoms, 32 k-points, bands at 2 k-points): 39 s on 16 vCPUs (AMD EPYC)."]}}